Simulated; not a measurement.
{"subject": "A step of wet etching: the Si–Si bond of SiH(SiH₃)(OH)–SiH₃, attacked in water by NH₂O⁻, with 3 further water molecules", "context": "The cluster is a free molecule that stands for one site of silicon, with no lattice to hold it. The etchant is met in alkalis with hydroxylamine. Clusters and etchants are crossed systematically, so this needn't be a workable etch, and one step's rate isn't a film's etch rate.", "cluster_smiles": "O[SiH:1]([SiH3])[SiH3:2]", "etchant_smiles": "[O-:3]N", "numbered_atoms": "1 is the centre, 2 leaves it, and 3 or an atom like it attacks. Protons on N, O, S and halogens are free to move, so the names are of the starting forms.", "total_charge": -1, "method": {"search": "A learned potential (OrbMol-v2), with a correction for the solvent that we fitted to DFT, searched at random for the complexes, intermediates and saddles, with protons passing directly or by way of the other molecules. It kept only paths on which the named etchant breaks the named bond, though a water may bind the centre too, and which leave the cluster's other bonds whole. So an attack by another of the molecules, on another bond or on a capping group may be faster. Most of that search ran on a quicker network that we taught to copy the potential, which then refined the lowest. All structures are closed shells, so no path by way of radicals, or of the solid's own electrons and holes, was searched.", "structures_and_vibrations": "B3LYP-D4 in PySCF, in a C-PCM continuum of water with SMD's radii (but at least 2 Å for metals), then converged the lowest candidates, followed each saddle downhill to both its ends by relaxations in short steps, and gave the vibrations, by differences of its forces. Its basis is def2-SVP on H to F, and def2-TZVP on heavier atoms without the main groups' f functions, with diffuse functions on N, chalcogens and halogens. Every structure, vibration and energy here is from DFT or beyond. ", "energies": "Final energies are single points by PySCF, in the def2-TZVPD basis with density fitting, in SMD's continuum of water at 25 °C, with SMD18's radii for Br and I and at least 2 Å for each metal. Elements past Kr have def2's scalar-relativistic core potentials, and there is no other relativity, no spin–orbit coupling and no counterpoise correction. The second continuum is C-PCM, with 1.2 times the van der Waals radii (1.32 Å for H, and at least 2.4 Å for metals) and no surface tensions. The values in a vacuum are on the same structures. There most ions with two or more negative charges don't bind their last electrons, which only the basis holds in. CCSD(T) is a composite estimate of its basis limit in a vacuum, with ωB97M-V's solvation energy added: Hartree–Fock in quadruple zeta, MP2's correlation extrapolated from triple and quadruple zeta (both by PySCF), and Psi4's DLPNO-CCSD(T) less its local MP2 in triple zeta, with its normal cut-offs, but for a tight one on pairs and looser ones on triples. The bases are jun-cc-pV(n+d)Z for H, B to F and Al to Cl, cc-pwCVnZ for the d block, and aug-cc-pwCVnZ less its highest diffuse shell for the heavier p block, with core potentials from Cu on. The d block's outer cores and the heavier p block's d shells are correlated, and other cores are frozen. On 14 small reactions of ours, the local approximation was 0.014 eV (0.6% of their mean size) from canonical CCSD(T) on average, and at most 0.04 eV (3%), and bound every complex a little too weakly.", "charges_and_bond_orders": "Charges, Wiberg's bond orders (both in intrinsic atomic orbitals) and frontier levels are ωB97M-V's in SMD. Atoms are numbered by their lines in that point's own structure, and angles are in degrees.", "free_energies": "A free energy adds to each method's energy the zero-point and thermal terms of a rigid rotor and harmonic oscillator, with Grimme's free-rotor entropy for soft modes, at 1 mol/L. Each state is the lowest arrangement that was found for it, with no symmetry number or entropy of conformers, so values are for one bond. Changes of conformer and of hydrogen bonds, the moves of protons away from an intermediate's centre or within the reactants' and products' complexes, and a metal's uptake of water are all taken to be fast.", "barriers_and_rates": "The barrier is the largest rise in free energy along the path, from the separate reactants, their complex, or any intermediate that is reached before that rise's top. B3LYP-D4, with estimated thermal terms, judges which minima off the path are so reached. But where such a minimum seemed deep enough to raise the barrier, and its way in lay within about 30 kJ/mol of that top, ωB97M-V at 25 °C settles it for all methods. Every method's barrier is along the path that is lowest by ωB97M-V, which needn't be its own lowest. Rates are Eyring's, with no tunnelling or recrossing. The continuum is that of pure water at 25 °C at every temperature, which is a rough stand-in for a hot or concentrated bath, and its own entropy is counted in the energy. Bringing molecules together costs a gas's entropy here, so a barrier from the separate reactants probably grows too fast with temperature, by roughly 15 kJ/mol in 100 K, and these rates give no reliable activation energy."}, "known_errors": "These calculations missed their check against measurements, in every method. On 31 measured rates of molecules in water, ωB97M-V's barriers are 13 kJ/mol (17%) off on average, which is over a hundredfold in rate. It orders 49 of 53 clearly different pairs of molecules' rates rightly, but its differences are about as far off as the measured ones are large. Against 19 etch rates of Si, Ge and their compounds, each taken as one site's barrier, it's 27 kJ/mol (30%) off, and orders only 16 of 21 clear pairs rightly, so it doesn't predict selectivities. Its 22 activation energies are 30 kJ/mol (51%) too low on average. No molecule tested an oxidation, fluoride's attack on Si, or any bond of Si or Ge but Si–O, and nothing tested HfO₂, ZrO₂, a low-k film or any III–V compound but AlN. For Si–Si and Si–H bonds, ωB97M-V's barriers are 4 kJ/mol (5%) off on average against five etch rates of silicon, in baths with no oxidant. In our own tests, three new searches in place of the one, with an earlier and less thorough way of following them up, moved 102 barriers by 4 kJ/mol (6%) on average, 13 of them by over 10, and by at most 26. Converging and vibrating the structures again in a triple-zeta basis on every atom moved 21 smaller cases' barriers by 1.2 kJ/mol (1.4%) on average, and by at most 4. The forces leave out the grid's response. Adding it, on a finer grid, moved 34 structures' free energies by 0.3 kJ/mol on average (0.4% of a typical barrier), and by at most 3.", "separate_reactants": {"about": "The zero of every level is the cluster alone at 1 mol/L, and the etchant together with its waters at 1 mol/L, each in the continuum. The etchant's waters are arranged as in a further search, for forms with fewer hydrogen bonds, whose softer vibrations lower the free energy. ", "cluster": {"centre": "Si2", "centre's_charge": 0.7, "centre's_neighbours": [{"atoms": "Si2–Si4", "group": "SiH₃, which leaves", "length_ang": 2.355, "bond_order": 0.96, "charge": 0.35}, {"atoms": "Si2–O1", "group": "OH", "length_ang": 1.676, "bond_order": 0.74, "charge": -0.91, "hydrogen_bonds_accepted": 0, "angle_from_the_leaving_atom": 112}, {"atoms": "Si2–Si3", "group": "SiH₃", "length_ang": 2.355, "bond_order": 0.96, "charge": 0.35, "angle_from_the_leaving_atom": 110}, {"atoms": "Si2–H6", "group": "H", "length_ang": 1.486, "bond_order": 0.93, "charge": -0.14, "angle_from_the_leaving_atom": 109}], "highest_filled_eV": -9.28, "lowest_empty_eV": 0.769}, "etchant_with_its_waters": {"molecules": "H₂NO⁻ + 3 H₂O", "highest_filled_eV": -8.154, "imaginary_modes_counted_as_real_per_cm": ["20i"]}}, "mechanism": "associative: the centre takes a new group, and the bond breaks afterwards", "lowest_path_found": [{"point": "the reactants' complex", "molecules": "Si₃H₇O⁻ + H₃NO + 3 H₂O", "free_energy_at_25_C_kJ_per_mol": {"ωB97M-V": -9.9, "PBE0-D3(BJ)": -12.8, "r²SCAN-D4": -15.1, "LC-ωPBE-D3(BJ)": -5.6, "CCSD(T)": -10.1, "ωB97M-V in C-PCM": -16.7}, "energy_without_thermal_terms_by_ωB97M-V_kJ_per_mol": -84.9, "centre": "Si2", "centre's_charge": 0.73, "centre's_neighbours": [{"atoms": "Si2–Si4", "group": "SiH₃, which leaves", "length_ang": 2.362, "bond_order": 0.94, "charge": 0.31}, {"atoms": "Si2–O1", "group": "O", "length_ang": 1.618, "bond_order": 0.89, "charge": -1.02, "hydrogen_bonds_accepted": 3, "angle_from_the_leaving_atom": 112}, {"atoms": "Si2–Si3", "group": "SiH₃", "length_ang": 2.362, "bond_order": 0.94, "charge": 0.31, "angle_from_the_leaving_atom": 107}, {"atoms": "Si2–H11", "group": "H", "length_ang": 1.502, "bond_order": 0.88, "charge": -0.19, "angle_from_the_leaving_atom": 106}]}, {"point": "saddle 1", "what": "Between the two ends of its descents, Si2–O5 forms and H10 moves from N6 to O1.", "unstable_mode_per_cm": "104i", "that_mode_mostly_changes": ["Si2–O5"], "free_energy_at_25_C_kJ_per_mol": {"ωB97M-V": 17.2, "PBE0-D3(BJ)": 21.0, "r²SCAN-D4": 15.5, "LC-ωPBE-D3(BJ)": 23.2, "CCSD(T)": 22.4, "ωB97M-V in C-PCM": 16.7}, "energy_without_thermal_terms_by_ωB97M-V_kJ_per_mol": -61.3, "centre": "Si2", "centre's_charge": 0.72, "centre's_neighbours": [{"atoms": "Si2–Si4", "group": "SiH₃, which leaves", "length_ang": 2.35, "bond_order": 0.94, "charge": 0.32}, {"atoms": "Si2–O1", "group": "OH", "length_ang": 1.684, "bond_order": 0.73, "charge": -0.91, "hydrogen_bonds_accepted": 1, "angle_from_the_leaving_atom": 124}, {"atoms": "Si2–Si3", "group": "SiH₃", "length_ang": 2.345, "bond_order": 0.95, "charge": 0.34, "angle_from_the_leaving_atom": 111}, {"atoms": "Si2–O5", "group": "O(N)", "length_ang": 2.313, "bond_order": 0.19, "charge": -0.64, "hydrogen_bonds_accepted": 2, "angle_from_the_leaving_atom": 83}, {"atoms": "Si2–H11", "group": "H", "length_ang": 1.521, "bond_order": 0.83, "charge": -0.23, "angle_from_the_leaving_atom": 98}]}, {"point": "intermediate 1", "what": "an adduct", "molecules": "Si₃H₁₀NO₂⁻ + 3 H₂O", "free_energy_at_25_C_kJ_per_mol": {"ωB97M-V": -7.9, "PBE0-D3(BJ)": 0.4, "r²SCAN-D4": -1.9, "LC-ωPBE-D3(BJ)": 0.0, "CCSD(T)": -2.3, "ωB97M-V in C-PCM": -5.4}, "energy_without_thermal_terms_by_ωB97M-V_kJ_per_mol": -78.7, "centre": "Si2", "centre's_charge": 0.74, "centre's_neighbours": [{"atoms": "Si2–Si4", "group": "SiH₃, which leaves", "length_ang": 2.362, "bond_order": 0.92, "charge": 0.32}, {"atoms": "Si2–O1", "group": "OH", "length_ang": 1.794, "bond_order": 0.53, "charge": -0.97, "hydrogen_bonds_accepted": 0, "angle_from_the_leaving_atom": 88}, {"atoms": "Si2–Si3", "group": "SiH₃", "length_ang": 2.362, "bond_order": 0.93, "charge": 0.29, "angle_from_the_leaving_atom": 118}, {"atoms": "Si2–O5", "group": "O(N)", "length_ang": 1.928, "bond_order": 0.41, "charge": -0.6, "hydrogen_bonds_accepted": 2, "angle_from_the_leaving_atom": 86}, {"atoms": "Si2–H11", "group": "H", "length_ang": 1.502, "bond_order": 0.87, "charge": -0.2, "angle_from_the_leaving_atom": 125}]}, {"point": "saddle 2", "what": "Between the two ends of its descents, Si2–Si4 breaks.", "unstable_mode_per_cm": "55i", "that_mode_mostly_changes": ["Si2–Si4"], "free_energy_at_25_C_kJ_per_mol": {"ωB97M-V": 18.1, "PBE0-D3(BJ)": 29.2, "r²SCAN-D4": 29.7, "LC-ωPBE-D3(BJ)": 41.6, "CCSD(T)": 28.6, "ωB97M-V in C-PCM": 9.8}, "energy_without_thermal_terms_by_ωB97M-V_kJ_per_mol": -55.5, "centre": "Si2", "centre's_charge": 1.16, "centre's_neighbours": [{"atoms": "Si2–Si4", "group": "SiH₃, which leaves", "length_ang": 3.366, "bond_order": 0.17, "charge": -0.27}, {"atoms": "Si2–O1", "group": "OH", "length_ang": 1.675, "bond_order": 0.69, "charge": -0.89, "hydrogen_bonds_accepted": 1, "angle_from_the_leaving_atom": 77}, {"atoms": "Si2–Si3", "group": "SiH₃", "length_ang": 2.339, "bond_order": 0.93, "charge": 0.29, "angle_from_the_leaving_atom": 74}, {"atoms": "Si2–O5", "group": "O(N)", "length_ang": 1.69, "bond_order": 0.68, "charge": -0.65, "hydrogen_bonds_accepted": 0, "angle_from_the_leaving_atom": 176}, {"atoms": "Si2–H11", "group": "H", "length_ang": 1.48, "bond_order": 0.88, "charge": -0.18, "angle_from_the_leaving_atom": 77}]}, {"point": "intermediate 2", "what": "an intermediate with the bond broken and a new group on the centre", "molecules": "Si₂H₇NO₂ + SiH₃⁻ + 3 H₂O", "free_energy_at_25_C_kJ_per_mol": {"ωB97M-V": 1.8, "PBE0-D3(BJ)": 9.8, "r²SCAN-D4": 7.2, "LC-ωPBE-D3(BJ)": 22.0, "CCSD(T)": 10.8, "ωB97M-V in C-PCM": -5.8}, "energy_without_thermal_terms_by_ωB97M-V_kJ_per_mol": -66.7, "centre": "Si2", "centre's_charge": 1.2, "centre's_neighbours": [{"atoms": "Si2–Si4", "group": "SiH₃, which leaves", "length_ang": 4.25, "bond_order": 0, "charge": -0.25}, {"atoms": "Si2–O1", "group": "OH", "length_ang": 1.647, "bond_order": 0.78, "charge": -0.9, "hydrogen_bonds_accepted": 1, "angle_from_the_leaving_atom": 43}, {"atoms": "Si2–Si3", "group": "SiH₃", "length_ang": 2.352, "bond_order": 0.94, "charge": 0.3, "angle_from_the_leaving_atom": 68}, {"atoms": "Si2–O5", "group": "O(N)", "length_ang": 1.681, "bond_order": 0.7, "charge": -0.65, "hydrogen_bonds_accepted": 0, "angle_from_the_leaving_atom": 125}, {"atoms": "Si2–H11", "group": "H", "length_ang": 1.48, "bond_order": 0.89, "charge": -0.17, "angle_from_the_leaving_atom": 132}]}, {"point": "saddle 3", "what": "Between the two ends of its descents, H10 moves from O1 to Si4.", "unstable_mode_per_cm": "987i", "that_mode_mostly_changes": ["O1–H10", "Si4–H10"], "free_energy_at_25_C_kJ_per_mol": {"ωB97M-V": 2.9, "PBE0-D3(BJ)": 8.3, "r²SCAN-D4": 0.3, "LC-ωPBE-D3(BJ)": 20.2, "CCSD(T)": 12.2, "ωB97M-V in C-PCM": -2.7}, "energy_without_thermal_terms_by_ωB97M-V_kJ_per_mol": -56.6, "centre": "Si2", "centre's_charge": 1.2, "centre's_neighbours": [{"atoms": "Si2–Si4", "group": "SiH₃, which leaves", "length_ang": 4.079, "bond_order": 0, "charge": -0.06}, {"atoms": "Si2–O1", "group": "OH", "length_ang": 1.625, "bond_order": 0.85, "charge": -0.96, "hydrogen_bonds_accepted": 1, "angle_from_the_leaving_atom": 42}, {"atoms": "Si2–Si3", "group": "SiH₃", "length_ang": 2.356, "bond_order": 0.92, "charge": 0.28, "angle_from_the_leaving_atom": 70}, {"atoms": "Si2–O5", "group": "O(N)", "length_ang": 1.688, "bond_order": 0.68, "charge": -0.65, "hydrogen_bonds_accepted": 0, "angle_from_the_leaving_atom": 124}, {"atoms": "Si2–H11", "group": "H", "length_ang": 1.486, "bond_order": 0.88, "charge": -0.19, "angle_from_the_leaving_atom": 134}], "other_changing_bonds": [{"atoms": "O1–H10", "length_ang": 1.188, "bond_order": 0.43}, {"atoms": "Si4–H10", "length_ang": 1.891, "bond_order": 0.49}]}, {"point": "the products' complex", "molecules": "Si₂H₆NO₂⁻ + SiH₄ + 3 H₂O", "free_energy_at_25_C_kJ_per_mol": {"ωB97M-V": -102.9, "PBE0-D3(BJ)": -78.1, "r²SCAN-D4": -93.0, "LC-ωPBE-D3(BJ)": -86.8, "CCSD(T)": -96.2, "ωB97M-V in C-PCM": -100.3}, "energy_without_thermal_terms_by_ωB97M-V_kJ_per_mol": -166.5, "centre": "Si2", "centre's_charge": 1.2, "centre's_neighbours": [{"atoms": "Si2–Si4", "group": "SiH₄, which leaves", "length_ang": 4.013, "bond_order": 0, "charge": 0.58}, {"atoms": "Si2–O1", "group": "O", "length_ang": 1.593, "bond_order": 0.97, "charge": -1.07, "hydrogen_bonds_accepted": 2}, {"atoms": "Si2–Si3", "group": "SiH₃", "length_ang": 2.372, "bond_order": 0.89, "charge": 0.24}, {"atoms": "Si2–O5", "group": "O(N)", "length_ang": 1.703, "bond_order": 0.65, "charge": -0.66, "hydrogen_bonds_accepted": 0}, {"atoms": "Si2–H11", "group": "H", "length_ang": 1.494, "bond_order": 0.85, "charge": -0.21}]}], "barrier": {"at_25_C_kJ_per_mol": {"ωB97M-V": 28.0, "PBE0-D3(BJ)": 42.0, "r²SCAN-D4": 44.8, "LC-ωPBE-D3(BJ)": 47.2, "CCSD(T)": 38.7, "ωB97M-V in C-PCM": 33.4}, "range_over_the_methods_kJ_per_mol": 19.2, "that_range_as_percent_of_ωB97M-V's_barrier": 69, "by_ωB97M-V_it_runs": "from the reactants' complex to saddle 2", "its_parts_by_ωB97M-V_kJ_per_mol": {"energy_in_a_vacuum": 12.6, "the_continuum": 16.7, "zero_point_energy": -4.1, "thermal_enthalpy": -0.8, "minus_T_times_entropy": 3.5}, "the_same_rise_by_the_structures'_B3LYP-D4_kJ_per_mol": 55.2}, "rates": [{"celsius": 25, "barrier_by_ωB97M-V_kJ_per_mol": 28.0, "log10_of_the_rate_per_second_with_1_mol_per_L_of_etchant": {"ωB97M-V": 7.9, "PBE0-D3(BJ)": 5.4, "r²SCAN-D4": 4.9, "LC-ωPBE-D3(BJ)": 4.5, "CCSD(T)": 6.0, "ωB97M-V in C-PCM": 6.9}, "log10_of_the_dilute_rate_constant_from_the_separate_reactants_by_ωB97M-V_L_per_mol_s": 9.6}, {"celsius": 80, "barrier_by_ωB97M-V_kJ_per_mol": 29.0, "log10_of_the_rate_per_second_with_1_mol_per_L_of_etchant": {"ωB97M-V": 8.6, "PBE0-D3(BJ)": 6.6, "r²SCAN-D4": 6.2, "LC-ωPBE-D3(BJ)": 5.1, "CCSD(T)": 7.0, "ωB97M-V in C-PCM": 7.8}}], "net_reaction": {"about": "That bond's reaction with the neutral reagent, between separate molecules in the continuum with no explicit water, each at 1 mol/L but for water, which is pure. Against eight measured equilibria, ωB97M-V's net reactions are 28 kJ/mol (109%) too favourable for the four in which HF replaces a borate's OH, and 6 (47%) off on average for the rest.", "smiles": "NO + O[SiH]([SiH3])[SiH3] >> NO[SiH](O)[SiH3] + [SiH4]", "free_energy_at_25_C_kJ_per_mol": {"ωB97M-V": -101.7, "PBE0-D3(BJ)": -77.9, "r²SCAN-D4": -93.6, "LC-ωPBE-D3(BJ)": -85.9, "CCSD(T)": -96.8, "ωB97M-V in C-PCM": -102.8}, "energy_without_thermal_terms_by_ωB97M-V_kJ_per_mol": -100.4}, "starts_in_the_search": 8833, "series": ["Si(SiH₃)–SiH₃, with H or OH on the centre, in which what changes is the number of OH groups on the centre", "SiH(SiH₃)(OH)–SiH₃ with each etchant"], "structures_ang": {"the separate cluster": ["O -0.884 -1.201 -1.616", "Si -0.354 0.138 -0.758", "Si -1.498 0.364 1.288", "Si 1.972 0.069 -0.392", "H -0.777 -2.074 -1.207", "H -0.682 1.289 -1.640", "H -1.045 1.600 1.982", "H -2.969 0.446 1.080", "H -1.213 -0.800 2.169", "H 2.719 -0.046 -1.674", "H 2.406 1.311 0.303", "H 2.326 -1.096 0.463"], "the reactants' complex": ["O -0.118 -0.256 0.112", "Si -0.387 -1.460 -0.935", "Si -2.013 -0.894 -2.551", "Si 1.565 -2.087 -2.108", "O 0.186 -0.771 2.648", "N 0.521 0.448 3.311", "O -1.486 1.979 -0.042", "O 2.062 1.311 -0.022", "O 0.427 2.849 1.843", "H 0.070 -0.536 1.672", "H -0.883 -2.711 -0.269", "H -2.257 -2.025 -3.493", "H -3.325 -0.539 -1.936", "H -1.582 0.275 -3.369", "H 1.304 -3.228 -3.032", "H 2.664 -2.502 -1.189", "H 2.089 -0.961 -2.933", "H -0.111 0.508 4.115", "H 1.456 0.309 3.707", "H -1.009 1.093 0.003", "H -2.358 1.815 0.346", "H 1.740 2.007 0.582", "H 1.292 0.680 -0.031", "H 0.453 2.006 2.372", "H -0.300 2.690 1.201"], "saddle 1": ["O -0.861 1.276 1.570", "Si 0.683 1.141 0.913", "Si 1.126 2.333 -1.058", "Si 2.004 -0.798 1.051", "O -0.508 -0.109 -0.627", "N -1.842 0.404 -0.689", "O 0.216 -1.001 -2.985", "O -0.998 -2.459 0.475", "O -1.607 -1.139 2.879", "H -1.534 1.051 0.856", "H 1.400 1.947 1.985", "H 1.893 1.501 -2.029", "H -0.138 2.741 -1.734", "H 1.920 3.584 -0.861", "H 1.651 -1.658 2.217", "H 3.417 -0.362 1.263", "H 2.001 -1.667 -0.156", "H -1.911 0.998 -1.522", "H -2.473 -0.388 -0.854", "H 0.931 -0.425 -3.291", "H -0.033 -0.637 -2.077", "H -1.767 -2.804 -0.001", "H -0.773 -1.588 0.020", "H -1.443 -1.698 2.087", "H -1.356 -0.244 2.567"], "intermediate 1": ["O 0.302 -1.217 3.183", "Si 0.278 -0.687 1.470", "Si -1.165 -2.423 0.773", "Si -0.710 1.337 2.184", "O 0.298 0.085 -0.297", "N 1.054 -0.612 -1.280", "O 1.323 1.108 -3.424", "O -2.080 0.572 -1.496", "O 1.019 2.641 -0.990", "H 0.820 -2.023 3.333", "H 1.748 -0.913 1.267", "H -0.772 -3.755 1.324", "H -1.303 -2.602 -0.704", "H -2.544 -2.166 1.287", "H -1.794 1.077 3.175", "H 0.290 2.196 2.887", "H -1.308 2.183 1.114", "H 1.952 -0.859 -0.845", "H 0.580 -1.506 -1.459", "H 2.223 1.018 -3.770", "H 1.256 0.421 -2.694", "H -1.214 0.418 -1.035", "H -2.203 1.532 -1.464", "H 0.740 1.768 -0.619", "H 1.210 2.409 -1.920"], "saddle 2": ["O 0.704 -1.187 0.024", "Si -0.190 -0.458 1.238", "Si -2.302 0.301 0.578", "Si -1.982 -3.207 0.489", "O 0.765 0.862 1.686", "N 0.844 1.939 0.734", "O 0.093 2.126 -1.964", "O 3.700 1.557 -0.379", "O 2.029 0.108 -2.047", "H 0.182 -1.963 -0.277", "H -0.163 -1.218 2.508", "H -3.379 -0.435 1.291", "H -2.485 1.750 0.898", "H -2.501 0.152 -0.888", "H -2.583 -3.377 1.880", "H -3.290 -3.231 -0.296", "H -1.597 -4.670 0.267", "H 1.846 2.011 0.510", "H 0.605 2.777 1.272", "H -0.804 1.817 -2.162", "H 0.197 2.030 -0.980", "H 4.179 0.920 0.172", "H 3.169 1.002 -1.002", "H 1.594 -0.423 -1.341", "H 1.370 0.819 -2.212"], "intermediate 2": ["O 0.618 -0.891 1.003", "Si 0.279 0.431 1.925", "Si -2.022 0.921 1.908", "Si -1.870 -2.180 -0.649", "O 1.177 1.760 1.424", "N 0.846 2.276 0.121", "O -0.437 0.769 -1.913", "O 3.017 -1.025 -0.361", "O 2.090 -0.047 -2.834", "H -0.130 -1.242 0.392", "H 0.835 0.233 3.283", "H -2.795 -0.219 2.466", "H -2.258 2.109 2.776", "H -2.527 1.230 0.548", "H -2.954 -2.525 0.362", "H -2.780 -1.727 -1.783", "H -1.587 -3.587 -1.156", "H 1.753 2.418 -0.333", "H 0.472 3.215 0.294", "H -0.777 -0.052 -1.495", "H -0.068 1.292 -1.155", "H 3.297 -1.952 -0.395", "H 2.175 -1.031 0.151", "H 2.462 -0.412 -2.001", "H 1.183 0.236 -2.577"], "saddle 3": ["O 0.765 -0.943 1.106", "Si 0.585 0.450 1.923", "Si -1.682 1.074 2.077", "Si -1.744 -2.090 -0.260", "O 1.483 1.714 1.257", "N 1.082 2.139 -0.057", "O -0.721 1.010 -1.910", "O 1.254 -0.646 -3.036", "O 2.742 -1.184 -0.721", "H -0.198 -1.393 0.577", "H 1.220 0.385 3.265", "H -2.458 0.029 2.799", "H -1.801 2.341 2.852", "H -2.322 1.290 0.754", "H -2.893 -2.560 0.606", "H -2.489 -1.135 -1.176", "H -1.592 -3.275 -1.189", "H 1.936 2.075 -0.622", "H 0.889 3.141 0.039", "H -1.335 0.375 -1.501", "H -0.172 1.359 -1.160", "H 1.797 -0.862 -2.245", "H 0.538 -0.071 -2.685", "H 2.044 -1.127 -0.016", "H 3.073 -2.093 -0.676"], "the products' complex": ["O 0.915 -0.855 0.010", "Si 0.547 0.050 1.269", "Si -1.621 1.005 1.143", "Si -1.807 -3.151 0.704", "O 1.623 1.342 1.531", "N 1.664 2.311 0.468", "O 0.194 2.166 -1.993", "O -0.372 -0.576 -2.239", "O 3.108 -0.236 -1.378", "H -1.718 -2.121 1.768", "H 0.718 -0.635 2.585", "H -2.432 0.468 0.016", "H -2.389 0.737 2.395", "H -1.575 2.486 0.986", "H -2.896 -4.101 1.046", "H -2.114 -2.504 -0.593", "H -0.526 -3.889 0.614", "H 2.643 2.329 0.166", "H 1.498 3.212 0.927", "H -0.048 1.223 -2.133", "H 0.667 2.175 -1.125", "H -1.303 -0.783 -2.075", "H 0.089 -0.728 -1.351", "H 2.293 -0.460 -0.840", "H 2.844 0.534 -1.902"]}, "run_times": ["search by a learned potential (OrbMol-v2) plus a model of solvation (25 atoms): 932 s on 32 vCPUs (Intel Xeon).", "convergence of saddles, with the descents to their ends, by B3LYP-D4 in C-PCM water, in PySCF, 3 runs (25 atoms): 587 to 746 s each on 8 vCPUs (AMD EPYC, Intel Xeon).", "relaxation of the lowest candidates by B3LYP-D4 in C-PCM water, in PySCF, 4 runs (25 atoms): 305 to 369 s each on 8 vCPUs (AMD EPYC, Intel Xeon).", "vibrations by B3LYP-D4 in C-PCM water, in PySCF, 7 runs (25 atoms): 450 to 976 s each on 16 vCPUs (AMD EPYC, Intel Xeon).", "search by a learned potential (OrbMol-v2) plus a model of solvation, 3 runs (12 to 13 atoms): 17 to 217 s each on 16 vCPUs (AMD EPYC).", "relaxation of the lowest candidates by B3LYP-D4 in C-PCM water, in PySCF, 5 runs (5 to 13 atoms): 15 to 147 s each on 4 vCPUs (AMD EPYC).", "vibrations by B3LYP-D4 in C-PCM water, in PySCF, 5 runs (5 to 13 atoms): 13 to 219 s each on 4 vCPUs (AMD EPYC).", "search by a learned potential (OrbMol-v2) plus a model of solvation, 2 runs (5 atoms): 16 to 72 s each on 4 vCPUs (AMD EPYC).", "def2-TZVPD single points in PySCF, in four functionals in SMD water, and in ωB97M-V also in C-PCM and a vacuum, 12 runs (5 to 25 atoms): 28 to 948 s each on 4 vCPUs (AMD EPYC, Intel Xeon)."]}